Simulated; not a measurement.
{"material": "amorphous Al₅₁Ti₄₀Mg₉ oxide", "family": "amorphous high-κ oxides", "design": {"base": "Al", "second": "Mg", "second_percent": 9, "third": "Ti", "third_percent": 40, "fourth": null, "fourth_percent": 0, "nitrogen": 0}, "nominal_atomic_percent": {"Al": 19.21, "Mg": 3.39, "O": 62.34, "Ti": 15.07}, "method": "The learned potential PET-MAD-S 1.6 cooled 6 melts of about 100 atoms (starting temperature 3100 to 3700 K) at 68 to 81 K/ps, with its pressure corrected to DFT's, to 45% of their starting temperature, and then to 300 K in a few ps. r²SCAN+rVV10 then relaxed each glass's atoms and volume at 0 K. Springs kept the hot anions from pairing. So fast a quench leaves more disorder than a real glass has, and the composition may really crystallise or unmix. VASP then calculated the cells in r²SCAN+rVV10 at one k-point, without spin. A cell counts as relaxed if no force is over 0.15 eV/Å. A learned potential proposes how the ions follow a strain or a field, and directions in which it slides are pinned. That can leave one cell's modulus a fifth too high. The moduli are Voigt's averages, an upper bound. Neighbours are counted within 1.32 times the cation's usual distance to its three nearest anions, and their means are over the cations. The mean bond length averages each kind of bond's median. The formation energy is from the elements' crystals and molecules, whose runs had their own cutoff and k-meshes, with no correction. The electrons' responses are plain r²SCAN's. The spectrum is of independent electrons on a finer mesh, with the empty bands raised by HSE06's shift. Tauc's line is fitted where α is 30,000 to 200,000 per cm, and no gap is given where it ends well below the cells' lowest transitions. The index is at 633 nm, from ε∞ in a finite field, with that spectrum's dispersion.", "check_against_measurements": {"summary": "Against measurements on dense films and bulk glasses of oxides and oxynitrides, this method's mean error, and its root-mean-square error in a change, were: density 1% low and 5% (45 cases); Young's modulus 18% low and 21% (29 cases); index 1% high and 3% (34 cases); dielectric constant κ 3% low and 37% (76 cases); Tauc gap 13% low and 23% (31 cases, and 1 with no value). Over amorphous materials of all sorts, they were 1% high and 2% for 50 bond lengths, and 1% high and 13% for 53 coordination numbers. No formation energy or thermal conductivity was compared.", "properties": {"density": {"bar": "met", "least_change_taken_as_resolved": "12%"}, "Young's modulus": {"bar": "missed, with an error in a change of 21% (23% among films), against a bar of 11% and 64% for predicting no change", "least_change_taken_as_resolved": "26%"}, "refractive index": {"bar": "missed, with an error in a change of 4.1% among films, against a bar of 3.5% and 19% for predicting no change", "least_change_taken_as_resolved": "7%"}, "dielectric constant κ": {"bar": "missed, with an error in a change of 37% (45% among films), against a bar of 15% and 90% for predicting no change", "least_change_taken_as_resolved": "57%"}, "Tauc gap": {"bar": "missed, with an error in a change of 23%, against a bar of 9% and 39% for predicting no change", "least_change_taken_as_resolved": "26%"}, "mean bond length": {"bar": "missed, with an error in a change of 2.7% among films, against a bar of 2% and 22% for predicting no change", "least_change_taken_as_resolved": "4%"}, "mean coordination number": {"bar": "missed, with an error in a change of 13% (15% among films), against a bar of 10% and 69% for predicting no change", "least_change_taken_as_resolved": "17%"}}}, "density_g_per_cm3": {"mean": 3.496, "standard_error": 0.032, "cells": 6}, "youngs_modulus_gpa": {"mean": 132.989, "standard_error": 5.512, "cells": 6}, "refractive_index": {"mean": 1.984, "standard_error": 0.008, "cells": 4}, "static_dielectric_constant": {"mean": 15.456, "standard_error": 0.442, "cells": 4}, "tauc_gap_ev": {"mean": 4.375, "standard_error": 0.063, "cells": 4}, "mean_coordination": {"mean": 5.04, "standard_error": 0.046, "cells": 6}, "mean_bond_length_angstrom": {"mean": 1.883, "standard_error": 0.004, "cells": 6}, "formation_energy_ev_per_atom": {"mean": -3.236, "standard_error": 0.004, "cells": 6}, "reuss_lower_bound_on_youngs_modulus_gpa": 113.979, "neighbours": {"Al": {"O": {"number": 4.767, "median_distance_angstrom": 1.819}}, "Mg": {"O": {"number": 5.15, "median_distance_angstrom": 2.054}}, "O": {"Al": {"number": 1.479, "median_distance_angstrom": 1.819}, "Mg": {"number": 0.275, "median_distance_angstrom": 2.054}, "Ti": {"number": 1.291, "median_distance_angstrom": 1.92}}, "Ti": {"O": {"number": 5.367, "median_distance_angstrom": 1.92}}}, "spectrum": {"note": "Near and below the gap it includes the defect states that so fast a quench leaves.", "photon_energy_ev": [3.4, 3.9, 4.4, 4.9, 5.4, 5.9, 6.4, 6.9, 7.4], "epsilon_2": [0.0, 0.002, 0.063, 0.635, 2.082, 3.248, 3.422, 3.535, 3.489]}, "notes_on_the_results": {"remarks": ["HSE06's highest filled and lowest empty levels at Γ, which may be a defect's, lie 3.92, 4.12, 3.64, 4.45 eV apart in the cells. It puts the six levels on each side of the gap 1.26 eV further apart, on average, than r²SCAN does.", "Tauc's line is fitted to the cells' mean r²SCAN spectrum of independent electrons, raised by that much, where α is 30,000 to 200,000 cm⁻¹. α first reaches 10,000 cm⁻¹ at 4.50 eV and 100,000 cm⁻¹ at 5.05 eV.", "The cells' own indices are 1.974, 2.002, 1.970, 1.991, and those cells' mean density is 3.494 g/cm³."]}, "run_times": ["melt and quench on the learned potential PET-MAD-S 1.6 (with VASP's single points, to correct its pressure), 6 runs (98 to 101 atoms): 6,552 to 9,661 s each on 4 vCPUs (AMD EPYC).", "r²SCAN+rVV10 relaxation in VASP, 6 runs (98 to 101 atoms): 398 to 1,717 s each on 16 vCPUs (AMD EPYC, Intel Xeon).", "r²SCAN response to a field in VASP, 4 runs (98 to 101 atoms): 1,556 to 1,748 s each on 16 vCPUs (AMD EPYC, Intel Xeon).", "r²SCAN+rVV10 force constants in VASP, 4 runs (98 to 101 atoms): 531 to 1,385 s each on 16 vCPUs (AMD EPYC, Intel Xeon).", "r²SCAN+rVV10 elastic constants in VASP, 6 runs (98 to 101 atoms): 871 to 2,352 s each on 16 vCPUs (AMD EPYC, Intel Xeon).", "HSE06 levels in VASP, 4 runs (98 to 101 atoms): 184 to 358 s each on 16 vCPUs (AMD EPYC).", "r²SCAN optical spectrum in VASP, 4 runs (98 to 101 atoms): 507 to 748 s each on 16 vCPUs (AMD EPYC)."]}